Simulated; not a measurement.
{"material": "Nb(110) on AlN(10−10) (wurtzite structure)", "family": "metal films on ceramics with which they would react", "design": {"metal": "Nb(110)", "substrate": "AlN(10-10)"}, "interface": "Nb(110) on AlN(10−10) (wurtzite structure)", "metal_structure": "bcc", "model": "A clean film on a clean face, at 0 K. It is strained to a common cell with at least six of its atoms to a layer, and never to a smaller one or a multiple of that, even where the two lattices match, so it usually meets the face at many different sites. The work of adhesion is the work to part them, or twice the metal's surface energy if that is less. The contact angle follows from it by the Young–Dupré equation.", "method": "r²SCAN+rVV10 with PAW at 450 eV, in the DFT code. The learned potential PET-MAD searched for the face's reconstruction and the film's placing, and DFT relaxed the lowest that it found, with the ceramic's lower half held and the film's outer layers rigid. There is no dipole correction. Each material's crystal and surface energy, and an insulator's band edges, were calculated once beforehand, and aren't among this design's timed runs.", "check_against_measurements": {"summary": "This method failed its check. On 45 pairs that would react, changes in the work of adhesion were 1.3 J/m² from those of liquid drops, mostly read at second hand, where 0.45 was allowed and predicting none gives 0.94. Under half of the large changes had the right sign. The drops' works were divided by 0.78, for temperature. A real drop lies on the products of its reaction, while this film lies on the unreacted crystal. The angle was not scored, and the height and any barrier are unchecked.", "properties": {}}, "caution": "Some of these results are doubtful; see the notes after them.", "work_of_adhesion_J_per_m2": 3.06, "work_to_part_J_per_m2": 3.06, "work_to_part_before_sides_relax_J_per_m2": 4.63, "work_to_part_by_PET_MAD_J_per_m2": 2.63, "given_back_as_sides_relax_J_per_m2": {"film": 0.87, "ceramic": 0.7}, "contact_angle_degrees": 76, "metal_surface_energy_J_per_m2": 2.48, "ceramic_surface_energy_mean_of_both_faces_J_per_m2": 2.61, "first_layer_above_highest_ceramic_atom_angstrom": 2.23, "first_layer_to_nearest_ceramic_atom": {"Nb–Al": {"least_angstrom": 2.79, "mean_angstrom": 2.9, "film_atoms": 8, "film_atoms_near_the_least": 8, "near_means_within_angstrom": 0.35}, "Nb–N": {"least_angstrom": 2.04, "mean_angstrom": 2.75, "film_atoms": 8, "film_atoms_near_the_least": 4, "near_means_within_angstrom": 0.35}}, "in_the_top_angstrom_of_a_cell_of_the_bare_face": "2 N and 2 Al", "area_angstrom2": 61.7, "film_principal_strains": [0.0299, -0.0246], "angle_as_laid_between_film_shortest_in_plane_bond_and_face_shortest_repeat_degrees": 12.9, "k_mesh": [4, 3, 1], "electron_barrier_with_HSE06_edges_eV": 2.72, "ceramic_HSE06_gap_on_its_mesh_eV": 5.63, "barrier_range_over_the_middle_atoms_eV": 0.46, "barrier_definition": "The bulk's HSE06 conduction edge, lined up on the electrostatic potential at the slab's middle atoms, less the slab's r²SCAN+rVV10 Fermi level. The range is the span of those atoms' line-ups. That span is between single sites of a thin, relaxed slab, and isn't the mean's error. In 173 test designs the innermost atoms alone moved the mean by at most about 0.25 eV.", "bulk_HSE06_and_r2SCAN_edges_seconds_on_16_CPUs": 20, "structure_relaxed_by_PET_MAD": {"cell_angstrom": [[3.103, 4.973, 0.0], [-9.309, 4.973, 0.0], [0.0, 0.0, 29.338]], "elements": ["Al", "Al", "Al", "Al", "N", "N", "N", "N", "Al", "Al", "Al", "Al", "N", "N", "N", "N", "Al", "Al", "Al", "Al", "N", "N", "N", "N", "Al", "Al", "Al", "Al", "N", "N", "N", "N", "Al", "Al", "Al", "Al", "N", "N", "N", "N", "Al", "Al", "Al", "Al", "N", "N", "N", "N", "Al", "Al", "Al", "Al", "N", "N", "N", "N", "Al", "Al", "Al", "Al", "N", "N", "N", "N", "Nb", "Nb", "Nb", "Nb", "Nb", "Nb", "Nb", "Nb", "Nb", "Nb", "Nb", "Nb", "Nb", "Nb", "Nb", "Nb", "Nb", "Nb", "Nb", "Nb", "Nb", "Nb", "Nb", "Nb", "Nb", "Nb", "Nb", "Nb", "Nb", "Nb", "Nb", "Nb"], "positions_angstrom": [[0.0, 0.126, 5.695], [-6.206, 5.099, 5.695], [0.0, 5.099, 5.695], [-3.103, 5.099, 5.695], [-6.206, 6.848, 5.5], [-3.103, 6.848, 5.5], [-0.0, 1.876, 5.5], [-3.103, 1.876, 5.5], [-4.654, 7.432, 6.265], [-1.551, 7.432, 6.265], [-7.757, 7.432, 6.265], [-1.551, 2.459, 6.265], [-7.757, 4.358, 6.333], [-4.654, 4.358, 6.333], [1.552, 4.358, 6.333], [-1.551, 4.358, 6.333], [-7.757, 4.988, 8.169], [-4.654, 4.988, 8.169], [1.552, 4.988, 8.169], [-1.551, 4.988, 8.169], [-4.654, 6.874, 8.143], [-1.552, 6.874, 8.143], [-7.757, 6.874, 8.143], [-1.552, 1.901, 8.143], [-6.206, 7.455, 9.022], [-3.103, 7.455, 9.022], [-0.0, 2.483, 9.022], [-3.103, 2.483, 9.022], [-6.206, 9.353, 9.022], [-6.206, 4.38, 9.022], [0.0, 4.38, 9.022], [-3.103, 4.38, 9.022], [-6.213, 9.947, 10.819], [-6.208, 4.98, 10.816], [0.001, 4.977, 10.819], [-3.096, 4.983, 10.814], [-6.207, 6.874, 10.836], [-3.095, 6.877, 10.833], [-0.006, 1.898, 10.835], [-3.1, 1.901, 10.835], [-4.65, 7.472, 11.698], [-4.648, 2.505, 11.706], [1.546, 2.484, 11.71], [-1.553, 2.493, 11.715], [-7.761, 4.387, 11.716], [-4.648, 4.398, 11.713], [1.547, 4.38, 11.73], [-1.549, 4.392, 11.729], [-7.78, 4.945, 13.507], [-4.63, 4.999, 13.488], [1.537, 4.95, 13.522], [-1.539, 5.004, 13.508], [-4.625, 6.881, 13.519], [-1.534, 6.893, 13.533], [-7.78, 6.826, 13.526], [-1.565, 1.866, 13.536], [-6.208, 7.356, 14.407], [-3.082, 7.474, 14.429], [-0.014, 2.431, 14.422], [-3.092, 2.495, 14.436], [-6.224, 9.27, 14.373], [-6.192, 4.418, 14.356], [-0.017, 4.336, 14.383], [-3.088, 4.407, 14.371], [-4.518, 7.225, 16.966], [-2.973, 9.67, 16.387], [-4.787, 11.729, 16.929], [-7.825, 11.816, 16.924], [-10.774, 12.089, 16.953], [-6.331, 9.293, 16.417], [-6.308, 14.35, 16.436], [-9.233, 14.562, 16.418], [-3.464, 6.287, 19.209], [-2.004, 8.825, 19.091], [-4.65, 9.498, 19.088], [-7.307, 10.181, 19.118], [-10.043, 10.729, 19.133], [-3.112, 11.993, 19.149], [-5.845, 12.712, 19.188], [-8.571, 13.235, 19.106], [-4.074, 7.948, 21.507], [-2.522, 10.434, 21.507], [-5.237, 11.055, 21.507], [-7.952, 11.677, 21.507], [-10.667, 12.299, 21.507], [-6.789, 8.569, 21.507], [-6.401, 14.163, 21.507], [-9.116, 14.785, 21.507], [-3.492, 6.394, 23.838], [-1.94, 8.88, 23.838], [-4.656, 9.502, 23.838], [-7.37, 10.123, 23.838], [-10.086, 10.745, 23.838], [-3.104, 11.988, 23.838], [-5.819, 12.609, 23.838], [-8.534, 13.231, 23.838]]}, "structure_relaxed_by_DFT": {"cell_angstrom": [[3.103, 4.973, 0.0], [-9.309, 4.973, 0.0], [0.0, 0.0, 29.338]], "elements": ["Al", "Al", "Al", "Al", "N", "N", "N", "N", "Al", "Al", "Al", "Al", "N", "N", "N", "N", "Al", "Al", "Al", "Al", "N", "N", "N", "N", "Al", "Al", "Al", "Al", "N", "N", "N", "N", "Al", "Al", "Al", "Al", "N", "N", "N", "N", "Al", "Al", "Al", "Al", "N", "N", "N", "N", "Al", "Al", "Al", "Al", "N", "N", "N", "N", "Al", "Al", "Al", "Al", "N", "N", "N", "N", "Nb", "Nb", "Nb", "Nb", "Nb", "Nb", "Nb", "Nb", "Nb", "Nb", "Nb", "Nb", "Nb", "Nb", "Nb", "Nb", "Nb", "Nb", "Nb", "Nb", "Nb", "Nb", "Nb", "Nb", "Nb", "Nb", "Nb", "Nb", "Nb", "Nb", "Nb", "Nb"], "positions_angstrom": [[0.0, 0.126, 5.695], [-6.206, 5.099, 5.695], [0.0, 5.099, 5.695], [-3.103, 5.099, 5.695], [-6.206, 6.848, 5.5], [-3.103, 6.848, 5.5], [0.0, 1.876, 5.5], [-3.103, 1.876, 5.5], [-4.654, 7.432, 6.265], [-1.551, 7.432, 6.265], [-7.757, 7.432, 6.265], [-1.551, 2.459, 6.265], [-7.757, 4.358, 6.333], [-4.654, 4.358, 6.333], [1.552, 4.358, 6.333], [-1.551, 4.358, 6.333], [-7.757, 4.988, 8.169], [-4.654, 4.988, 8.169], [1.552, 4.988, 8.169], [-1.551, 4.988, 8.169], [-4.654, 6.874, 8.143], [-1.552, 6.874, 8.143], [-7.757, 6.874, 8.143], [-1.552, 1.901, 8.143], [-6.206, 7.455, 9.022], [-3.103, 7.455, 9.022], [0.0, 2.483, 9.022], [-3.103, 2.483, 9.022], [-6.206, 9.353, 9.022], [-6.206, 4.38, 9.022], [0.0, 4.38, 9.022], [-3.103, 4.38, 9.022], [-6.212, 9.946, 10.824], [-6.208, 4.979, 10.821], [0.002, 4.975, 10.825], [-3.096, 4.982, 10.818], [-6.207, 6.873, 10.829], [-3.096, 6.877, 10.825], [-0.006, 1.897, 10.827], [-3.101, 1.9, 10.827], [-4.652, 7.468, 11.705], [-4.649, 2.502, 11.71], [1.546, 2.478, 11.718], [-1.552, 2.488, 11.72], [-7.761, 4.384, 11.706], [-4.649, 4.395, 11.703], [1.548, 4.375, 11.721], [-1.549, 4.388, 11.72], [-7.781, 4.937, 13.511], [-4.625, 4.998, 13.488], [1.532, 4.946, 13.526], [-1.538, 4.998, 13.512], [-4.63, 6.877, 13.497], [-1.537, 6.882, 13.505], [-7.777, 6.815, 13.504], [-1.561, 1.856, 13.51], [-6.21, 7.332, 14.436], [-3.082, 7.452, 14.439], [-0.011, 2.414, 14.433], [-3.091, 2.477, 14.435], [-6.226, 9.263, 14.363], [-6.188, 4.405, 14.337], [-0.018, 4.323, 14.37], [-3.087, 4.393, 14.355], [-4.52, 7.223, 16.98], [-2.928, 9.64, 16.361], [-4.796, 11.67, 16.955], [-7.841, 11.788, 16.907], [-10.782, 12.067, 16.93], [-6.379, 9.307, 16.396], [-6.347, 14.371, 16.426], [-9.214, 14.538, 16.408], [-3.445, 6.288, 19.184], [-1.972, 8.833, 19.056], [-4.658, 9.475, 19.033], [-7.335, 10.15, 19.079], [-10.033, 10.737, 19.098], [-3.123, 11.969, 19.115], [-5.867, 12.688, 19.151], [-8.569, 13.217, 19.063], [-4.074, 7.941, 21.414], [-2.522, 10.427, 21.414], [-5.237, 11.048, 21.414], [-7.952, 11.67, 21.414], [-10.667, 12.292, 21.414], [-6.789, 8.562, 21.414], [-6.401, 14.156, 21.414], [-9.116, 14.778, 21.414], [-3.492, 6.387, 23.745], [-1.94, 8.873, 23.745], [-4.655, 9.495, 23.745], [-7.37, 10.116, 23.745], [-10.086, 10.738, 23.745], [-3.104, 11.981, 23.745], [-5.819, 12.602, 23.745], [-8.534, 13.224, 23.745]]}, "notes_on_the_results": {"warnings": ["The first layer's atoms have moved sideways against one another by 0.6 Å in rms, so that layer has turned or rearranged under the rest of the film, and the results are for that structure. In PET-MAD this placing takes 2.63 J/m² to part, against a median of 2.55 for all 16.", "By PET-MAD's energies of known phases, these two would react, by 0.14 eV an atom. This is their contact before any new phase has grown."]}, "run_times": ["search of a film's placings with PET-MAD (96 atoms): 42 s on 16 vCPUs (AMD EPYC).", "r²SCAN+rVV10 relaxation of a slab, 5 runs (32 to 96 atoms): 42 to 354 s each on 16 vCPUs (AMD EPYC, Intel Xeon).", "r²SCAN+rVV10 levels of a slab (96 atoms): 118 s on 16 vCPUs (Intel Xeon)."]}